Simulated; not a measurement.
{"formula": "Ba4Ta2O9", "space_group": "P6_3/m", "property": "point defect", "of": {"defect": "K on Ba's site", "site": ["Ba", "4f", "1/3", "2/3", 0.1336]}, "method": {"name": "DD-RSH-CAM supercell at one k-point, with the atoms held where r²SCAN left them after a search in PBEsol, and corrected for its size", "program": "VASP 6.6.1, with our DFT code for the band gap and the permittivities, and pydefect 0.10.1 for the correction", "known_error": "Four deep acceptors' levels were 0.4 to 1.2 eV deeper than measured."}, "notes": ["Charges from +1 to −1 were calculated, in a supercell of 90 atoms whose images lie 10.6 Å apart. There, at one mean-value k-point, away from Γ, VASP relaxed twelve defect structures with PBEsol, and then, with r²SCAN, the best at each charge that the defect held. A relaxation stops, often at its first step in the second functional, once it is predicted to gain under 4 meV more in the first or 8 meV in the second, and that gain is counted. One that runs out of steps may have up to 50 meV left. The size correction (after Kumagai and Oba) uses a static permittivity of 13.6 to 18.7 by axis. Of three sites it is on the one that is lowest at a charge of −1, by 0.32 and 0.37 eV in PBEsol. Its other charges were started only there, and on another site its levels may differ.", "VASP then ran DD-RSH-CAM on three of the defect's structures and on the perfect cell, with the atoms held. Those are the states that were stable in r²SCAN or might become so, and the hybrid hasn't tested any other charge. The valence-band top is the perfect cell's highest level, moved by r²SCAN's step from its k-point to the true top, and the gap of 7.1 eV is DD-RSH-CAM's by our DFT code. These values leave out spin–orbit coupling, which hardly changes the ground state's gap. DD-RSH-CAM's share of exact exchange falls from 100% at short range to 28% at long range, which is the inverse of the crystal's electronic permittivity, and is half way between at 0.4 Å. Where a band edge is made of d levels whose shell isn't full, DD-RSH-CAM's gap can be far too wide: by 1 to 3 eV in the monoxides from MnO to NiO (Liu et al., 2020, J. Phys.: Condens. Matter 32, 015502). In our tests it is 0.7 eV too wide in TiO₂, whose shell is empty, and in LiCoO₂, whose cobalt has no moment, it is 6.5 eV where HSE06 gives 4.2.", "This K has no valence electron left to give once the defect's charge is −1, so at +1 the further holes are on the host's atoms. Only the nearest neighbours are listed, so longer bonds may be left out.", "The remaining notes are on the crystal's structure and ground state.", "In a wide-gap oxide of Ti, V, Nb, Ta, Mo or W, the gap in r²SCAN is typically 0 to 15% below the measured edge of absorption, by our tests."], "caution": "Some of these results are doubtful; see the notes after them.", "structure": {"cell": {"a": 6.095, "c": 16.528}, "sites": [["Ba", "2a", 0, 0, 0.25], ["Ba", "2b", 0, 0, 0], ["Ba", "4f", "1/3", "2/3", 0.1336], ["Ta", "4f", "1/3", "2/3", 0.6596], ["O", "6h", 0.4738, 0.046, 0.25], ["O", "12i", 0.1089, 0.3562, 0.6084]], "relaxed_in": "r²SCAN", "starting_structure": "a calculated one from the Materials Project"}, "values": {"host_band_gap_eV": 7.13, "stable_charges": [1, -1], "transition_levels": [{"charges": "+1/-1", "above_valence_band_eV": 2.16, "below_conduction_band_eV": 4.97}]}, "ground_state": {"method": "r²SCAN", "program": "our DFT code", "energy_above_hull_meV_per_atom": 0, "magnetic_order": "none"}, "notes_on_the_results": {"notes": ["As the Fermi level rises through the gap, the defect's charge goes from +1 to −1. (+1/−1) lies 2.16 eV above the valence-band top and 4.97 eV below the conduction-band bottom. It takes more than one electron at once (negative U), and there the charge 0 lies 0.22 eV higher.", "Counting from the valence-band top, the study from r²SCAN's energies, in HSE06's gap of 5.6 eV, has (+1/−1) at 1.04 eV. That puts (+1/−1) 4.55 eV below HSE06's conduction-band bottom.", "At a charge of −1, it has 6 O at 2.77 to 2.92 Å, where Ba had 6 O at 2.66 to 2.79 Å. At a charge of +1, it has 6 O at 2.62 to 3.14 Å, where Ba had 6 O at 2.66 to 2.79 Å (of which 1 O is now 3.26 Å away), and lies 0.7 Å off the site, and 2 O atoms have moved 1.0 Å off their sites, and two O have formed a bond of 1.53 Å.", "At a charge of +1, DD-RSH-CAM leaves a force of 1.6 eV/Å, net of any in the perfect cell, on an atom, so that state might gain up to some tenths of an eV by relaxing.", "The remaining notes are on the crystal's structure and ground state.", "The crystal's relaxation began in space group P2_1/c with 60 atoms in the primitive cell, and ended within 0.03 Å of the higher symmetry of space group P6_3/m."]}, "run_times": {"this_property": ["Our DFT code, r²SCAN DFPT permittivity and Born charges with their ground state (30 atoms, 32 k-points, further k-points of its own for the field's response): 20 s on 16 vCPUs (AMD EPYC).", "Our DFT code, RPA@r²SCAN dielectric matrix at one q-point with its ground state (30 atoms, 4 k-points, 2,218 empty bands, 100 eV screening cutoff): 2.2 min on 16 vCPUs (AMD EPYC).", "Our DFT code, DD-RSH-CAM single point (30 atoms, 18 k-points): 2.3 min on 16 vCPUs (AMD EPYC).", "Our DFT code, DD-RSH-CAM's screened stand-in single point with band energies (30 atoms, 18 k-points, bands at 1 k-point): 3.5 min on 16 vCPUs (Intel Xeon).", "Our DFT code, HSE06 single point with band energies (30 atoms, 18 k-points, bands at 1 k-point): 2.2 min on 16 vCPUs (AMD EPYC).", "Our DFT code, r²SCAN single point with band energies (30 atoms, 50 k-points, bands at 4 k-points): 20 s on 4 vCPUs (AMD EPYC).", "Our DFT code, r²SCAN DFPT Γ-point phonons, permittivity and Born charges with their ground state (30 atoms, 32 k-points, further k-points of its own for the field's response): 2.1 min on 16 vCPUs (AMD EPYC).", "pydefect, finite-size charge corrections, 13 runs: 3 to 4 s each on 4 vCPUs (AMD EPYC), summing to 41 s.", "Its runs, timed or not, include those on the perfect crystal, and the semilocal search for the defect's structures."]}}